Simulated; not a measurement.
{"series": "Loss of OSiH3 from MCl3(OSiH3) as a radical, in the gas", "what_changes": "the central atom, M", "about": "These values are gathered from the members' own records, and the series may have further members that aren't given here. A pair of members is compared in the methods that have both. The methods disagree on it if two put it in opposite orders, each by more than any stated margin, and it's otherwise too close to tell if one is within that margin. Signs are counted likewise. A percentage is null where the mean size is within the margin. Agreement between methods doesn't show that they're right.", "quantities": [{"quantity": "the reaction's enthalpy at 298 K, in kJ/mol", "methods_and_checks": [{"for": ["TiCl3(OSiH3)", "ZrCl3(OSiH3)", "HfCl3(OSiH3)"], "about": "Single points, in Gaussian bases, on PBE0-D3(BJ) structures, with shared vibrational and spin–orbit terms. CCSD(T) is in a triple-zeta basis, with MP2's correction to quadruple zeta. A member may never have been made. The check that follows covers only the members that are marked as within it. On 30 measured transition metals' bond enthalpies (nearly all to F, Cl or methyl, and none of them to Zr or Hf), ωB97M-V is off by a mean of 18 kJ/mol (4.8%), and passes the marks that were set beforehand."}, {"for": ["SiCl3(OSiH3)", "GeCl3(OSiH3)", "SnCl3(OSiH3)"], "about": "Single points, in Gaussian bases, on PBE0-D3(BJ) structures, with shared vibrational and spin–orbit terms. CCSD(T) is in a triple-zeta basis, with MP2's correction to quadruple zeta. A member may never have been made. The check that follows covers only the members that are marked as within it. On 36 measured main-group bond enthalpies (nearly all to H, halogens or alkyls, and none of them to Ga or In), ωB97M-V is off by a mean of 10 kJ/mol (3.1%), and passes the marks that were set beforehand."}], "members": [{"member": "TiCl3(OSiH3)", "note": "ωB97M-V's reaction energy is 37 kJ/mol below CCSD(T)'s 481 (both electronic), so the main value is unsure.", "ωB97M-V": 433.1, "PBE0-D3(BJ)": 439.2, "r²SCAN-D4": 465.1, "ωB97M(2)": 464.9, "CCSD(T)": 470.6}, {"member": "ZrCl3(OSiH3)", "ωB97M-V": 546.9, "PBE0-D3(BJ)": 535.8, "r²SCAN-D4": 534.9, "ωB97M(2)": 555.6, "CCSD(T)": 558.6}, {"member": "HfCl3(OSiH3)", "ωB97M-V": 577.3, "PBE0-D3(BJ)": 562.8, "r²SCAN-D4": 562.0, "ωB97M(2)": 586.1, "CCSD(T)": 595.0}, {"member": "SiCl3(OSiH3)", "ωB97M-V": 561.6, "PBE0-D3(BJ)": 532.0, "r²SCAN-D4": 525.5, "ωB97M(2)": 566.3, "CCSD(T)": 569.4}, {"member": "GeCl3(OSiH3)", "ωB97M-V": 415.5, "PBE0-D3(BJ)": 400.4, "r²SCAN-D4": 392.6, "ωB97M(2)": 433.2, "CCSD(T)": 437.0}, {"member": "SnCl3(OSiH3)", "ωB97M-V": 368.3, "PBE0-D3(BJ)": 350.7, "r²SCAN-D4": 344.8, "ωB97M(2)": 382.6, "CCSD(T)": 383.2}], "agreement": {"margin": 4.0, "all methods": {"on_each_member's_sign": {"agree": 6, "disagree": 0}, "on_each_pair's_order": {"agree": 14, "disagree": 1}}, "PBE0-D3(BJ) against ωB97M-V": {"on_each_member's_sign": {"agree": 6, "disagree": 0}, "on_each_pair's_order": {"agree": 14, "disagree": 0, "too_close_to_tell": 1}, "mean_difference": -13.6, "mean_absolute_difference_as_percent_of_the_mean_size": 3.2, "mean_absolute_difference_in_changes_between_members_as_percent_of_their_mean_size": 12.4}, "r²SCAN-D4 against ωB97M-V": {"on_each_member's_sign": {"agree": 6, "disagree": 0}, "on_each_pair's_order": {"agree": 14, "disagree": 1}, "mean_difference": -13.0, "mean_absolute_difference_as_percent_of_the_mean_size": 4.9, "mean_absolute_difference_in_changes_between_members_as_percent_of_their_mean_size": 24.0}, "ωB97M(2) against ωB97M-V": {"on_each_member's_sign": {"agree": 6, "disagree": 0}, "on_each_pair's_order": {"agree": 15, "disagree": 0}, "mean_difference": 14.3, "mean_absolute_difference_as_percent_of_the_mean_size": 3.0, "mean_absolute_difference_in_changes_between_members_as_percent_of_their_mean_size": 10.5}, "CCSD(T) against ωB97M-V": {"on_each_member's_sign": {"agree": 6, "disagree": 0}, "on_each_pair's_order": {"agree": 15, "disagree": 0}, "mean_difference": 18.5, "mean_absolute_difference_as_percent_of_the_mean_size": 3.8, "mean_absolute_difference_in_changes_between_members_as_percent_of_their_mean_size": 11.3}}}, {"quantity": "the length of the bond that breaks, in Å", "methods_and_checks": ["Relaxed in PBE0-D3(BJ), in the DFT code. On 33 measured gas-phase bond lengths, PBE0-D3(BJ) is off by a mean of 0.009 Å (0.5%), and passes the marks that were set beforehand."], "members": [{"member": "TiCl3(OSiH3)", "PBE0-D3(BJ)": 1.742}, {"member": "ZrCl3(OSiH3)", "PBE0-D3(BJ)": 1.89}, {"member": "HfCl3(OSiH3)", "PBE0-D3(BJ)": 1.886}, {"member": "SiCl3(OSiH3)", "PBE0-D3(BJ)": 1.598}, {"member": "GeCl3(OSiH3)", "PBE0-D3(BJ)": 1.728}, {"member": "SnCl3(OSiH3)", "PBE0-D3(BJ)": 1.92}]}]}